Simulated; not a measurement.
{"formula": "GaAs", "space_group": "F-43m", "property": "an error bar on a formation energy", "method": {"name": "BEEF-vdW's ensemble, starting from the crystal as relaxed in r²SCAN", "program": "VASP 6.6.1", "settings": {"compare": "elements"}, "run_in": "BEEF-vdW", "as_run": ["Energies in BEEF-vdW, by VASP. Each spread is one standard deviation over its ensemble of functionals, with the structures and densities held.", "The crystal was relaxed again in BEEF-vdW, and its volume grew by 6.5%."], "by_quantity": ["formation energy: BEEF-vdW, with its ensemble's spread"], "in_general": "The crystal, its elements and competing phases are relaxed in BEEF-vdW, a trained functional with an ensemble of variants (Wellendorff et al., 2012). Of our 124 nonmagnetic compounds, 65% had a measured enthalpy within one spread. BEEF-vdW's formation enthalpies were 0.18 eV per atom too shallow for insulators, 0.12 for carbides, nitrides and borides, and about right for intermetallics. The spread misses errors that all variants share, as in NiO. VASP gives the energies, their parts, forces and stresses, and ASE makes the ensemble's members from the parts. Our own scripts step the structures to their minima, take differences between phases, and work out the members' spread and shares."}, "notes": ["Energies in BEEF-vdW, by VASP. Each spread is one standard deviation over its ensemble of functionals, with the structures and densities held.", "It wasn't set against any competing phase."], "values": {"formation_energy_in_BEEF-vdW_in_eV_per_atom": -0.351, "spread_of_the_formation_energy_over_BEEF-vdW's_ensemble_in_eV_per_atom": 0.055}, "structure": {"cell": {"a": 5.666}, "sites": [["Ga", "4a", 0, 0, 0], ["As", "4c", 0.25, 0.25, 0.25]], "relaxed_in": "r²SCAN", "starting_structure": "a measured one from the Crystallography Open Database"}, "notes_on_the_results": {"notes": ["The crystal was relaxed again in BEEF-vdW, and its volume grew by 6.5%.", "Formation energy: −0.351 eV per atom, with a spread of 0.055, from α-Ga (space group Cmce) and grey As (space group R-3m)."], "on_the_method": {"uncertainty_of_the_calculation": {"formation energy": "0.06 eV per atom"}}}, "run_times": {"this_calculation": ["VASP, BEEF-vdW single point (2 atoms, 5×5×5 k-mesh, light settings): 7 s on 16 vCPUs (AMD EPYC).", "The learned potential PET-OMat, finite-difference Hessian to precondition DFT's relaxation, 3 runs (2 atoms): 10 to 11 s each on 4 vCPUs (AMD EPYC), summing to 31 s.", "VASP, BEEF-vdW relaxation, 3 runs (2 atoms): from 41 s (6×6×6 k-mesh, 4 steps) to 59 s (13×13×13 k-mesh, 3 steps) on 16 vCPUs (AMD EPYC), summing to 2.4 min.", "VASP, BEEF-vdW single point with its error ensemble, 3 runs: from 16 s (2 atoms, 13×13×13 k-mesh) to 2.6 min (4 atoms, 1,440 k-points) on 16 vCPUs, summing to 3.1 min.", "Together these used 92 vCPU-minutes."]}}